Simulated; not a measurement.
{"fragment": "IrH(PF3)4", "formula": "IrP4HF12", "face": "IrAl(110)", "about": "Part of a network of reactions for the thermal atomic layer deposition of IrAl on itself. The slab was cut from the crystal at rev-vdW-DF2's lattice (a = 3.006 Å), and is 6.5 Å thick, with its lowest 50% of atoms held and Al and Ir outermost. In rev-vdW-DF2 it had the lowest surface energy, by only 1 to 3%, of 8 endings of 5 low-index faces that aren't polar, each in its smallest cell, at chemical potentials midway between those of the film's equilibria with its two neighbouring solids. In rev-vdW-DF2's tests of this slab with Cl, CO and an adatom, a finer k-mesh than the energies' moved an energy of adsorption by up to 0.04 eV (2.2%), a wider cell (where the site was the same) by 0.02 eV (1.0%), and more held layers by 0.08 eV (4.1%), where the percentages are of those energies' mean size.", "method": "Plane-wave PAW DFT. rev-vdW-DF2 made the structures and vibrations, from starts that learned potentials proposed, and r²SCAN+rVV10, optB88-vdW and RPBE are single points on those structures. optB88-vdW is close kin to rev-vdW-DF2, so their agreement shows little, and RPBE has no dispersion, so it binds large fragments too weakly. A star marks what is adsorbed. Each fragment is alone in its cell on a clean face, where a film that grows is crowded and rough. Energies are electronic, with no zero-point energy unless they say so. The slab is Al56Ir56, with its lowest 56 atoms held, in a cell of 1.79 nm² by 27.5 Å, with a dipole correction. Its k-mesh is 2×2 shifted for structures and 2×2 shifted for energies, which are extrapolated from a Gaussian smearing of 0.2 eV. Each energy had a search for lower electronic states. rev-vdW-DF2's also tested for a magnet, and the other methods have spin only where it found one. Free molecules and solids were relaxed in rev-vdW-DF2 too, in cells and meshes of their own, and each method has one cutoff for them and the slab. Atoms count as bonded within 1.22 times the sum of their covalent radii plus 0.1 Å, and hollows of different stacking aren't told apart. Wavenumbers are with the slab held still, so by the reduced mass the stretch of a bond to one of its atoms is too low, by up to about half where that atom is much the lighter.", "search": "The learned potential PET-MAD relaxed 112 starts, which were made by bringing the free molecule down onto the face, so a form that lies behind a barrier isn't among them. It then tried 96 changes to the lowest. Another learned potential relaxed 144 more starts. DFT relaxed 4 of the proposed structures. Its metal stayed off the slab. ", "known_errors": ["Against 9 binding energies of H, O and small molecules on Ru, Rh and Ir, derived from measurements, the mean absolute error was 0.33 eV (29% of the mean size) in rev-vdW-DF2, 0.49 (43%) in r²SCAN+rVV10, 0.33 (29%) in optB88-vdW and 0.29 (25%) in RPBE. In rev-vdW-DF2, all of them were too strong. RPBE's error is mostly that of NH₃ and two alkanes, which it binds too weakly or not at all. In rev-vdW-DF2, 7 differences between them of over 0.2 eV (0.61 on average) were 25% off, and 100% had the right sign. So rev-vdW-DF2 missed our pass mark (0.2 eV and 25%, with differences under 50% off and 85% right in sign). Trends between faces are barely tested. No measured case had a halogen, a precursor or a large ligand, or was on Mo or a compound.", "In all 26 whole reactions that were checked against tabulated enthalpies (of metal halides, carbonyls and RuO₄), all four methods put the way from the gaseous precursor to the film too far uphill, by a mean 1.6 to 1.9 eV a molecule (47% to 57% of the mean size). Their spread doesn't show this error, and how it's shared among the steps is unknown.", "A random 75 early fragments were searched again, about three times as hard and from another seed. In rev-vdW-DF2 that found a state over 0.1 eV lower (3% of a mean formation energy) in 6 of them, by at most 0.8 eV. The larger ones among them had had about 50 to 65 starts on PET-MAD, where later ones have 112."], "adsorption_energy_eV": {"reaction": "IrH(PF3)4(g) → IrH(PF3)4*", "rev-vdW-DF2": -0.58, "r²SCAN+rVV10": -0.71, "optB88-vdW": -0.78, "RPBE": 0.3, "range": "1.08 eV, 182% of their mean size (0.20 eV without RPBE)", "signs": "differ, but only by RPBE's"}, "formation_energy_eV": {"reaction": "Ir(solid) + 12 HF(g) + 4 PH3(g) → IrH(PF3)4* + 11.5 H2(g)", "rev-vdW-DF2": -8.18, "r²SCAN+rVV10": -9.34, "optB88-vdW": -8.92, "RPBE": -5.48, "range": "3.86 eV, 48% of their mean size (1.16 eV without RPBE)", "signs": "agree"}, "desorption": {"about": "Whole, by detailed balance with an ideal gas, assuming that every collision sticks with no barrier, on 15 sites a nm². It may react sooner. The adsorbate's atoms vibrate harmonically on a rigid slab, with imaginary modes and those under 50 cm⁻¹ raised to that, which understates the entropy of what is loosely bound.", "°C": [200, 300, 400], "rev-vdW-DF2_zero_point_change_on_adsorbing_eV": 0.0, "free_energy_of_adsorption_at_10_Pa_eV": {"rev-vdW-DF2": [0.82, 1.1, 1.37], "r²SCAN+rVV10": [0.68, 0.96, 1.24], "optB88-vdW": [0.62, 0.9, 1.17]}, "log10_rate_constant_per_s": {"rev-vdW-DF2": [12.3, 13.1, 13.7], "r²SCAN+rVV10": [10.8, 11.9, 12.7], "optB88-vdW": [10.1, 11.4, 12.2], "range": [2.2, 1.7, 1.5]}, "unbound_at_this_structure_or_too_weakly_bound_for_a_rate_in": ["RPBE"]}, "in_rev-vdW-DF2": {"bonded": "no bond to the slab", "bonds_to_the_slab_Å": "none, and the nearest contact is 2.94 Å", "own_bonds_Å": {"Ir1–P3": 2.22, "F2–P3": 1.58, "P3–F4": 1.58, "P3–F5": 1.58, "Ir1–P7": 2.22, "F6–P7": 1.58, "P7–F8": 1.58, "P7–F9": 1.58, "Ir1–P11": 2.25, "F10–P11": 1.57, "P11–F12": 1.57, "P11–F13": 1.57, "Ir1–P15": 2.22, "F14–P15": 1.58, "P15–F16": 1.58, "P15–F17": 1.58, "Ir1–H18": 1.65}, "bader_charge_e": -0.14, "bader_charges_e": {"Ir1": -0.22, "F2": -0.81, "P3": 2.44, "F4": -0.81, "F5": -0.79, "F6": -0.81, "P7": 2.44, "F8": -0.81, "F9": -0.79, "F10": -0.79, "P11": 2.46, "F12": -0.79, "F13": -0.79, "F14": -0.81, "P15": 2.44, "F16": -0.81, "F17": -0.79}, "work_function_eV": {"clean": 5.18, "with_it": 5.03}, "largest_move_of_a_slab_atom_Å": 0.02, "wavenumbers_cm-1": "4 7 11 21 23 25 26 37 38 42 46 47 61 61 64 174 174 175 201 201 211 218 219 219 245 246 259 339 344 345 351 353 365 365 368 482 483 488 511 676 683 791 794 813 815 821 823 828 830 852 864 865 895 1911", "structure_Å": "Ir1 0.00 0.00 4.37; F2 2.97 -0.83 3.19; P3 2.19 0.22 4.08; F4 2.77 1.51 3.40; F5 3.14 0.19 5.34; F6 -0.19 -3.08 3.19; P7 -0.93 -2.00 4.08; F8 -2.34 -2.12 3.40; F9 -1.21 -2.91 5.34; F10 0.59 1.22 7.38; P11 0.01 -0.02 6.62; F12 -1.35 -0.15 7.38; F13 0.81 -1.15 7.36; F14 -2.64 1.68 3.32; P15 -1.28 1.80 4.11; F16 -0.71 3.05 3.33; F17 -1.82 2.56 5.38; H18 0.00 0.01 2.71"}, "run_times": ["a search for a fragment's poses with the learned potential PET-MAD (130 atoms): 1,230 s on 16 vCPUs (Intel Xeon).", "relaxations with a learned potential, and not DFT (130 atoms): 37 s on one shared H100.", "rev-vdW-DF2 relaxation of a slab, 5 runs (112 to 130 atoms): 81 to 544 s each on 16 vCPUs (AMD EPYC).", "rev-vdW-DF2 single point on a slab, with a search for lower electronic states, 3 runs (112 to 130 atoms): 55 to 1,417 s each on 16 vCPUs (AMD EPYC, Intel Xeon).", "r²SCAN+rVV10 single point on a slab, with a search for lower electronic states, 2 runs (112 to 130 atoms): 202 to 534 s each on 16 vCPUs (AMD EPYC, Intel Xeon).", "optB88-vdW single point on a slab, with a search for lower electronic states, 2 runs (112 to 130 atoms): 71 to 88 s each on 16 vCPUs (AMD EPYC).", "RPBE single point on a slab, with a search for lower electronic states, 2 runs (112 to 130 atoms): 48 s each on 16 vCPUs (AMD EPYC).", "rev-vdW-DF2 force constants of an adsorbate by finite differences in the DFT code, 3 runs (130 atoms): 871 to 1,007 s each on 16 vCPUs (AMD EPYC)."]}